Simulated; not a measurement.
{"series": "Loss of PH3 from Zn(PH3)Z2 as a neutral molecule, in the gas", "what_changes": "the ligand Z, which stays", "about": "These values are gathered from the members' own records, and the series may have further members that aren't given here. A pair of members is compared in the methods that have both. The methods disagree on it if two put it in opposite orders, each by more than any stated margin, and it's otherwise too close to tell if one is within that margin. Signs are counted likewise. A percentage is null where the mean size is within the margin. Agreement between methods doesn't show that they're right.", "quantities": [{"quantity": "the reaction's enthalpy at 298 K, in kJ/mol", "methods_and_checks": ["Single points, in Gaussian bases, on PBE0-D3(BJ) structures, with shared vibrational and spin–orbit terms. CCSD(T) is in a triple-zeta basis, with MP2's correction to quadruple zeta. A member may never have been made. The check that follows covers only the members that are marked as within it. On 25 measured binding enthalpies of neutral ligands (mostly CO on transition metals, and amines and ethers on group 13), ωB97M-V is off by a mean of 13 kJ/mol (12%), and misses the marks that were set beforehand."], "members": [{"member": "ZnMe2(PH3) (Z = Me)", "note": "In the lowest form found, PH3 is only loosely held, over 1.3 times the sum of the covalent radii from the centre.", "ωB97M-V": 6.4, "PBE0-D3(BJ)": 8.9, "r²SCAN-D4": 8.6, "ωB97M(2)": 6.3, "CCSD(T)": 6.7}, {"member": "ZnCl2(PH3) (Z = Cl)", "ωB97M-V": 35.9, "PBE0-D3(BJ)": 43.5, "r²SCAN-D4": 43.9, "ωB97M(2)": 37.9, "CCSD(T)": 38.2}, {"member": "Zn(acac)2(PH3) (Z = acac, acetylacetonato)", "note": "In the lowest form found, PH3 is only loosely held, over 1.3 times the sum of the covalent radii from the centre.", "ωB97M-V": 11.1, "PBE0-D3(BJ)": 11.2, "r²SCAN-D4": 10.8, "ωB97M(2)": 10.6, "CCSD(T)": 11.7}], "agreement": {"margin": 4.0, "all methods": {"on_each_member's_sign": {"agree": 3, "disagree": 0}, "on_each_pair's_order": {"agree": 2, "disagree": 0, "too_close_to_tell": 1}}, "PBE0-D3(BJ) against ωB97M-V": {"on_each_member's_sign": {"agree": 3, "disagree": 0}, "on_each_pair's_order": {"agree": 2, "disagree": 0, "too_close_to_tell": 1}, "mean_difference": 3.4, "mean_absolute_difference_as_percent_of_the_mean_size": 19.1, "mean_absolute_difference_in_changes_between_members_as_percent_of_their_mean_size": 25.4}, "r²SCAN-D4 against ωB97M-V": {"on_each_member's_sign": {"agree": 3, "disagree": 0}, "on_each_pair's_order": {"agree": 2, "disagree": 0, "too_close_to_tell": 1}, "mean_difference": 3.3, "mean_absolute_difference_as_percent_of_the_mean_size": 19.7, "mean_absolute_difference_in_changes_between_members_as_percent_of_their_mean_size": 28.1}, "ωB97M(2) against ωB97M-V": {"on_each_member's_sign": {"agree": 3, "disagree": 0}, "on_each_pair's_order": {"agree": 3, "disagree": 0}, "mean_difference": 0.467, "mean_absolute_difference_as_percent_of_the_mean_size": 4.9, "mean_absolute_difference_in_changes_between_members_as_percent_of_their_mean_size": 8.5}, "CCSD(T) against ωB97M-V": {"on_each_member's_sign": {"agree": 3, "disagree": 0}, "on_each_pair's_order": {"agree": 3, "disagree": 0}, "mean_difference": 1.07, "mean_absolute_difference_as_percent_of_the_mean_size": 6.0, "mean_absolute_difference_in_changes_between_members_as_percent_of_their_mean_size": 6.8}}}]}